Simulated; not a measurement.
{"formula": "Na4CeNp3S8", "space_group": "R-3m", "property": "refractive index and optical absorption", "method": {"name": "r²SCAN by independent particles, moved to HSE06's gap, without excitons, local fields, phonons or spin–orbit coupling", "program": "dft", "known_error": "In our test on PbTe, whose gap spin–orbit coupling nearly closes, this method falsely made it a solar cell of 28% efficiency."}, "notes": ["Spin–orbit coupling, which is left out, splits a partly filled f shell, and may change the gap and this spectrum markedly.", "The onsets share the error of HSE06's gap. We have no test on such magnets, and in our tests on four magnetic dioxides of actinides HSE06 missed the measured gap by 0.3 eV on average.", "The remaining notes are on the crystal's structure and ground state.", "r²SCAN leaves the 4f electron of trivalent Ce at the Fermi level, which can make an insulator a metal. A partly filled 4f shell has several states in r²SCAN, and a calculation can end in one that is up to 0.1 eV per atom above the lowest.", "A partly filled 5f shell has several states in r²SCAN, and a calculation can end in one that is up to 0.1 eV per atom above the lowest, with another gap and another ranking of the magnetic orders.", "The ground state's moments on neptunium are the spins alone, without the orbital moments that spin–orbit coupling brings. The real moments on neptunium, and their order, may be quite different, or they may vanish.", "r²SCAN puts the filled 5f levels of neptunium too high and the empty ones too low, so the real gap may be much wider than r²SCAN's.", "With spin–orbit coupling a gap in r²SCAN is usually too narrow, so it needn't be nearer the real one than the gap without.", "r²SCAN can choose the wrong magnetic order, or give one to a crystal that really has none."], "caution": "Some of these results are doubtful; see the notes after them.", "structure": {"cell": {"a": 8.243, "c": 19.806}, "sites": [["Na", "3a", 0, 0, 0], ["Na", "9e", 0.5, 0, 0], ["Ce", "3b", 0, 0, 0.5], ["Np", "9d", 0.5, 0, 0.5], ["S", "6c", 0, 0, 0.2437], ["S", "18h", 0.1651, 0.8349, 0.0888]], "relaxed_in": "r²SCAN", "starting_structure": "a calculated one from the Alexandria database"}, "values": {"refractive_index_at_long_wavelengths": 2.45, "electronic_permittivity": 5.99, "refractive_index_at_589_nm": 2.76, "refractive_index_at_589_nm_by_polarisation": {"across c": 2.98, "along c": 2.31}, "birefringence_at_long_wavelengths": 0.418, "birefringence_at_589_nm": 0.671, "abbe_number": null, "onset_of_direct_absorption_at_1_per_μm_eV": 1.58, "onset_above_band_gap_eV": 0.18, "onset_of_direct_absorption_at_10_per_μm_eV": 2.02, "direct_absorption_at_589_nm_per_μm": 12, "efficiency_of_an_ideal_solar_cell_0.5_μm_thick_by_direct_absorption_percent": 27.3}, "ground_state": {"method": "r²SCAN", "program": "dft", "energy_above_hull_meV_per_atom": 0, "magnetic_order": "ferromagnetic"}, "notes_on_the_results": {"notes": ["Spin–orbit coupling takes much of r²SCAN's gap, so this spectrum, which lacks it, may be far from the real one.", "Every transition is moved up by 0.87 eV, which makes the least direct gap 1.39 eV, as in HSE06. That is also its band gap. The calculated cell is nearly 4 copies of a smaller one, whose bands it folds together, so the least direct gap here may be an indirect gap of that smaller cell.", "The transition across r²SCAN's least direct gap, at Γ in this cell's folded zone, is weak: its Kane energy 2|p|²/m is 0.04 eV, as a mean over polarisations (0.05 across c and 0.00 along c). That is summed over the 2 transitions within about 0.03 eV of the lowest. The first transition at that point whose mean Kane energy is 1 eV or more lies 1.54 eV higher.", "Some polarisation reaches 1 per μm at 1.56 eV, and at 2.15 eV all of them do, a spread of 0.58 eV. By axis, it is first reached at 1.56 eV across c and 2.15 eV along c.", "Up to 8 eV, the mean ε₂, smoothed by 0.1 eV, has peaks of 5.6 at 2.4 eV and 5.9 at 5.3 eV.", "Light of 589 nm lies above the direct gap, so the index there is the real part of a complex one, which we haven't tested and which can change fast with the wavelength. The mean index doesn't rise from 656 nm to 486, where it is 2.86 and 2.03, so it has no Abbe number.", "Sunlight (AM1.5G) offers 33.2 mA/cm² above the band gap of 1.39 eV, of which a film 500 nm thick on a mirror, with no reflection at its front, absorbs 27.2. With only the radiative loss of a perfect absorber with that gap, a film's efficiency would be 27.3%. That is as uncertain as the absorption near the edge.", "The shift exceeds the gap that it corrects, so the strength of the absorption near the edge is uncertain. Where that absorption is strong, the index is uncertain too, even at long wavelengths. In a magnet one shift for all transitions is crude, and those within an ion's own shell, which colour many such crystals, are missing. With Np, spin–orbit coupling could lower the edge by anything from almost nothing to about 1.2 eV, and no value from this spectrum is corrected for that. If p, d or f levels of Np form a band edge, spin–orbit coupling mixes them, which can brighten a weak or forbidden transition, though not one that parity forbids, and can shrink the spread between polarisations. r²SCAN misplaces the f levels of Ce and Np, so the transitions from or to them are unreliable."]}, "run_times": {"this_property": ["HSE06 single point with band energies, 2 runs (16 atoms, 3×3×3 k-mesh, bands at 4 k-points, spin-polarised): 15 to 20 min each on 16 vCPUs (Intel Xeon).", "PBEsol+U single point, 6 runs (16 atoms, 9 k-points, spin-polarised): 16 s to 3.7 min each on 4 vCPUs (Intel Xeon), summing to 17 min.", "PBEsol+U search for the lowest filling of the orbitals (16 atoms, 9 k-points, spin-polarised, light settings): 49 s on 4 vCPUs (Intel Xeon).", "r²SCAN single point with independent-particle optics, 2 runs (16 atoms, 8×8×8 k-mesh, spin-polarised): 6.7 min (1 k-point for the optics, 72 empty bands) and 20 min (120 empty bands, k·p interpolation between the k-points) on 32 vCPUs (Intel Xeon).", "Together these used 25 vCPU-hours."]}}